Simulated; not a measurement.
{"formula": "MnFe2Se4", "space_group": "C2/m", "property": "Bader charges", "method": {"name": "r²SCAN, with Bader's analysis of the density", "program": "our DFT code", "known_error": "In our tests on over 100 crystals, our DFT code's and VASP's mean charges of an element differed by 0.01 e in the median, and by about 0.3 e at most, in perchlorates, where our DFT code's match a calculation with all the electrons."}, "notes": ["Sites are numbered by element in the order of the structure's list, and are given only where an element's atoms differ by 0.05 e or more.", "A Bader charge is not an oxidation state: in a salt it's usually smaller, and in an alloy it also counts how the atoms share the space.", "Our own script averages the atoms' charges, and gives any maximum of the density on a bond between two like atoms of a non-metal or metalloid to those atoms.", "Electrons between the atoms, as in an electride, count as an atom's unless the density has a maximum there.", "The remaining notes are on the crystal's structure and ground state.", "r²SCAN can give a metal moments that are too large, or that the real one lacks, and can choose the wrong order."], "caution": "The crystal's structure or ground state is in some doubt; see the notes after the results.", "structure": {"cell": {"a": 13.707, "b": 3.466, "c": 7.02, "beta": 116.25}, "sites": [["Mn", "2a", 0, 0, 0], ["Fe", "4i", 0.2302, 0, 0.157], ["Se", "4i", 0.127, 0, 0.7799], ["Se", "4i", 0.3703, 0, 0.7329]], "relaxed_in": "r²SCAN", "starting_structure": "a calculated one from the Alexandria database"}, "values": {"mean_charges_e": {"Mn": 1.12, "Fe": 1.0, "Se": -0.78}, "charges_of_unlike_sites_e": {"Se1": -0.72, "Se2": -0.83}, "mean_basin_volumes_Å3": {"Mn": 11.7, "Fe": 11.5, "Se": 28.7}}, "ground_state": {"method": "r²SCAN", "program": "our DFT code", "energy_above_hull_meV_per_atom": 81, "magnetic_order": "antiferromagnetic"}, "notes_on_the_results": {"notes": ["The remaining notes are on the crystal's structure and ground state.", "The ground state's bands, in r²SCAN, touch or overlap only slightly, and that functional can close a real gap."]}, "run_times": {"this_property": ["Our DFT code, r²SCAN single point with Bader charges (14 atoms, 300 k-points, spin-polarised): 97 s on 16 vCPUs (Intel Xeon)."]}}